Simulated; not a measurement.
{"formula": "Ba4CaCu2O6(CO3)", "space_group": "Amm2", "property": "Seebeck coefficient against doping and temperature", "of": {"carriers": "holes"}, "method": {"name": "Boltzmann equation at a constant relaxation time, on HSE06's bands with spin–orbit coupling, as our own script fitted them to its levels and r²SCAN's", "program": "The DFT code and BoltzTraP2 26.3.1", "known_error": "In our tests on 16 doped crystals with gaps under 1 eV in r²SCAN, it missed 66 measured coefficients by 20 μV/K in the median, and nine in ten by under 70."}, "notes": ["BoltzTraP2 interpolated the bands from 213 k-points that symmetry leaves distinct, and misses further points near the edges by about 1 meV.", "Each mass is that of one parabolic band with as many holes and the same conductivity or Seebeck coefficient.", "The values without an axis are for grains of all orientations side by side.", "While one sign of carrier conducts, the coefficient depends on how the relaxation time changes with energy, and not on its length. The second set of values has scattering in proportion to the density of states, which in doped crystals missed measurements by more, nearly always falling short, and sometimes had the wrong sign.", "Doping only moves the Fermi level in the static crystal's bands, which is crude at 10²¹ per cm³. Phonon drag and polarons are left out, and whether the crystal can be so doped or so heated isn't calculated."], "caution": "Some of these results are doubtful; see the notes after them.", "structure": {"cell": {"a": 8.188, "b": 8.032, "c": 8.271}, "sites": [["Ba", "8f", 0.2333, 0.2479, 0], ["Ca", "2a", 0, 0, 0.254], ["Cu", "2a", 0, 0, 0.7512], ["Cu", "2b", 0.5, 0, 0.2672], ["C", "2b", 0.5, 0, 0.7776], ["O", "2a", 0, 0, 0.5295], ["O", "2a", 0, 0, 0.9748], ["O", "2b", 0.5, 0, 0.9342], ["O", "4c", 0.2812, 0, 0.2641], ["O", "4c", 0.3624, 0, 0.702], ["O", "4d", 0, 0.2253, 0.7513]], "relaxed_in": "r²SCAN", "starting_structure": "a calculated one from the Materials Project"}, "values": {"net_doping_per_cm3": [1e+18, 1e+19, 1e+20, 1e+21], "seebeck_coefficient_microvolt_per_K": {"300 K": [736, 538, 342, 155], "600 K": [790, 591, 392, 192], "900 K": [806, 607, 409, 206]}, "seebeck_coefficient_with_scattering_by_density_of_states_microvolt_per_K": {"300 K": [647, 450, 264, 140], "600 K": [774, 575, 379, 193], "900 K": [804, 606, 407, 209]}, "seebeck_coefficient_by_axis_microvolt_per_K": {"a": {"300 K": [670, 472, 275, 77], "600 K": [719, 520, 321, 117], "900 K": [749, 550, 352, 150]}, "b": {"300 K": [748, 550, 353, 162], "600 K": [795, 597, 398, 196], "900 K": [809, 611, 412, 209]}, "c": {"300 K": [739, 541, 345, 158], "600 K": [792, 594, 395, 194], "900 K": [807, 609, 410, 207]}}, "conductivity_over_relaxation_time_1e18_per_ohm_m_s": {"300 K": [0.0077, 0.076, 0.76, 7.1], "600 K": [0.0065, 0.065, 0.65, 6.2], "900 K": [0.0056, 0.056, 0.56, 5.4]}, "conductivity_over_relaxation_time_by_axis_1e18_per_ohm_m_s": {"a": {"300 K": [0.0023, 0.023, 0.22, 1.4], "600 K": [0.0011, 0.011, 0.11, 0.81], "900 K": [0.0007, 0.007, 0.068, 0.56]}, "b": {"300 K": [0.01, 0.1, 1.0, 10], "600 K": [0.0093, 0.093, 0.93, 9.0], "900 K": [0.0082, 0.082, 0.82, 7.9]}, "c": {"300 K": [0.011, 0.1, 1.0, 9.9], "600 K": [0.0092, 0.092, 0.91, 8.8], "900 K": [0.008, 0.08, 0.8, 7.6]}}, "fermi_level_below_the_valence_band_top_eV": {"300 K": [-0.15, -0.09, -0.03, 0.05], "600 K": [-0.36, -0.24, -0.12, 0.01], "900 K": [-0.58, -0.4, -0.22, -0.03]}, "conductivity_mass_in_electron_masses": {"300 K": [3.7, 3.7, 3.7, 4.0], "600 K": [4.3, 4.3, 4.3, 4.5], "900 K": [5.0, 5.0, 5.0, 5.2]}, "seebeck_mass_in_electron_masses": {"300 K": [6.5, 6.6, 6.6, 6.4], "600 K": [5.0, 4.9, 4.9, 4.5], "900 K": [3.7, 3.7, 3.7, 3.4]}, "highest_power_factor_over_relaxation_time_1e10_W_per_m_K2_s": {"300 K": 17, "600 K": 23, "900 K": 23}, "doping_at_that_power_factor_per_cm3": {"300 K": 8e+20, "600 K": 1e+21, "900 K": 1e+21}, "seebeck_coefficient_at_that_power_factor_microvolt_per_K": {"300 K": 170, "600 K": 192, "900 K": 206}, "gap_of_these_bands_eV": 2.09}, "ground_state": {"method": "r²SCAN", "program": "dft", "energy_above_hull_meV_per_atom": 0, "magnetic_order": "none"}, "notes_on_the_results": {"notes": ["The bands are r²SCAN's, corrected by a fit to HSE06's own levels at 37 k-points. Near the edges the fit misses a point that is left out of it by about 4 meV, on average.", "The bands have a gap of 2.09 eV, against a gap of 0.55 eV in r²SCAN with spin–orbit coupling.", "Within 0.3 eV of their top, the valence bands have maxima at the zone-boundary point k = (0.5, 0, 0) (one valley) and at the zone-boundary point k = (0.5, 0, 0) (one valley, 0.06 eV lower). Here k is in the reciprocal axes of the conventional cell. Valleys with a barrier of under 15 meV between them count as one.", "The highest power factor is sought among the dopings of 10¹⁷ to 10²¹ per cm³ that give the coefficient the carriers' own sign, and leave the Fermi level within 0.5 eV of the gap. At 600 and 900 K it is still rising at one of those limits.", "The remaining notes are on the crystal's structure and ground state.", "At its size, the gap in r²SCAN is typically 20 to 40% too narrow, by our tests, and can be under half the real one."]}, "run_times": {"this_property": ["r²SCAN+SOC single point with band energies, 7 runs (17 atoms, 72 k-points): from 21 s (bands at 7 k-points) to 61 s (bands at 64 k-points) on 16 vCPUs (AMD EPYC), summing to 4.8 min.", "Gaussian-process model of a hybrid's correction to the bands, 3 runs: 1 to 2 s each on 4 vCPUs, summing to 5 s.", "HSE06+SOC single point with band energies, 2 runs (17 atoms, 16 k-points, light settings): 3.4 min (bands at 12 k-points) and 4.4 min (bands at 18 k-points) on 16 vCPUs (AMD EPYC).", "BoltzTraP2, band interpolation and Boltzmann transport (17 atoms, 14 bands, 213 irreducible k-points): 5 s on 4 vCPUs (Intel Xeon).", "BoltzTraP2, band interpolation and search for valleys (17 atoms, 14 bands, 213 irreducible k-points): 2 s on 4 vCPUs (Intel Xeon).", "Together these used 3.4 vCPU-hours."]}}